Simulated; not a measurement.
{"formula": "TiP3O9", "space_group": "Cc", "property": "effective masses", "method": {"name": "r²SCAN+U without spin–orbit coupling or phonons, as the bare bands' conductivity masses, averaged over each edge's carriers at 300 K", "program": "The DFT code and BoltzTraP2 26.3.1"}, "notes": ["A carrier's mass is the harmonic mean over directions.", "The distance to the next band is the least at one k-point, among the states within 0.1 eV of the edge.", "A density-of-states mass is that of one band with both spins which would hold as many carriers.", "The moments are held in their order, which a real crystal may have lost at 300 K. Another order, even of nearly the same energy, can halve or double a heavy mass.", "Values are capped at 50 mₑ. A heavier mass is only rough, and the interpolation's noise can make it far too light.", "These masses can depend strongly on the U, and with the same U two codes differed by a quarter in one of our tests. Real carriers in such a crystal may hop as small polarons, which are left out.", "Coordinates of k are in the reciprocal axes of the conventional cell.", "The remaining notes are on the crystal's structure and ground state.", "A crystal with this formula and space group has been made, but this one began from another, predicted structure, and needn't have the same arrangement of atoms.", "r²SCAN+U can choose the wrong magnetic order, or give one to a crystal that really has none.", "A U can give moments to a compound with one d electron that really has none, as it does the metal SrVO₃, and VO₂, whose ions really pair."], "caution": "Some of these results are doubtful; see the notes after them.", "structure": {"cell": {"a": 13.403, "b": 6.56, "c": 9.592, "beta": 127.44}, "sites": [["Ti", "4a", 0, 0.2395, 0], ["P", "4a", 0.1411, 0.1038, 0.826], ["P", "4a", 0.2439, 0.4395, 0.735], ["P", "4a", 0.359, 0.0892, 0.6751], ["O", "4a", 0.0336, 0.1264, 0.8322], ["O", "4a", 0.124, 0.0349, 0.1905], ["O", "4a", 0.152, 0.4147, 0.0965], ["O", "4a", 0.1751, 0.3248, 0.7992], ["O", "4a", 0.2674, 0.0548, 0.0138], ["O", "4a", 0.2686, 0.2749, 0.6381], ["O", "4a", 0.3633, 0.4745, 0.3926], ["O", "4a", 0.3978, 0.0189, 0.3379], ["O", "4a", 0.4598, 0.1638, 0.6661]], "relaxed_in": "r²SCAN+U (U = 1.4 eV on Ti)", "starting_structure": "a calculated one from the Alexandria database"}, "values": {"electron_mass_mₑ": 6.4, "electron_masses_by_direction_mₑ": {"at 10° from the normal to the bc plane": 3.4, "at 10° from c": 8.6, "along b": 18}, "electron_density_of_states_mass_mₑ": 4.6, "effective_density_of_conduction_states_at_300_K_per_cm3": 2.5e+20, "conduction_bottom_at": "near k = (0, 0.15, 0)", "distance_to_the_next_conduction_band_of_its_spin_eV": 0.03, "distance_to_the_conduction_bottom_of_the_other_spin_eV": 0.66, "hole_mass_mₑ": 27, "hole_masses_by_direction_mₑ": {"at 4° from c": 10, "at 4° from the normal to the bc plane": "over 50", "along b": "over 50"}, "hole_density_of_states_mass_mₑ": 12, "effective_density_of_valence_states_at_300_K_per_cm3": 1e+21, "valence_top_at": "zone-boundary point k = (1, 0, 0)", "distance_to_the_next_valence_band_of_its_spin_eV": 0.0, "distance_to_the_valence_top_of_the_other_spin_eV": 2.88}, "ground_state": {"method": "r²SCAN+U", "program": "dft", "energy_above_hull_meV_per_atom": 7, "magnetic_order": "ferromagnetic", "kind_of_order_is_decided_in_this_method": false}, "notes_on_the_results": {"notes": ["Holes, whose edge lies at the zone-boundary point k = (1, 0, 0): 10.2 mₑ at 4° from c, 100 at 4° from the normal to the bc plane and 260 along b, with a harmonic mean of 26.9. Their density-of-states mass, that of one band with both spins which would hold as many carriers as all their valleys do, is 11.7 mₑ. At the edge's own wavevector, the next band of its spin lies 0.11 eV lower. Among the states within 0.1 eV of the edge, that vertical distance falls to zero. The other spin's edge lies about 2.88 eV lower.", "The remaining notes are on the crystal's structure and ground state.", "The crystal lies 7 meV per atom above another structure of this formula, a measured one (COD 2010155) in space group Cc too but with its atoms arranged differently.", "The magnetic order is undecided, since the lowest states are too close to rank with confidence.", "The gap depends on the order: in r²SCAN+U and on the same k-points, another state, with opposed spins and no net moment, has a gap that is 0.12 eV wider."], "on_the_method": {"known_error": "We have no test on magnets or on bands as narrow as its electrons' and holes', whose masses depend strongly on the functional and the U, and whose real carriers often hop as small polarons."}}, "run_times": {"this_property": ["r²SCAN+U single point with band energies, 5 runs (26 atoms, 144 k-points, spin-polarised): from 31 s (bands at 1 k-point) to 3.1 min (bands at 320 k-points) on 16 vCPUs (AMD EPYC), summing to 9.2 min.", "BoltzTraP2, band interpolation and Boltzmann transport (26 atoms, 6 bands, 311 irreducible k-points): 4 s on 4 vCPUs (AMD EPYC).", "Together these used 2.5 vCPU-hours."]}}